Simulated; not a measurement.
{"step": "Al(Me-amd)(C2H5)2* → Al(Me-amd)(C2H5)* + C2H5*", "abbreviations": {"Me-amd": "N,N'-dimethylacetamidinate, C4H9N2"}, "face": "RuAl(110)", "about": "Part of a network of reactions for the thermal atomic layer deposition of RuAl on itself. The slab was cut from the crystal at rev-vdW-DF2's lattice (a = 2.993 Å), and is 6.3 Å thick, with its lowest 50% of atoms held and Al and Ru outermost. In rev-vdW-DF2 its surface energy is 42% above that of the lowest face that was tried, (100), at chemical potentials midway between those of the film's equilibria with its two neighbouring solids. In rev-vdW-DF2's tests of this slab with Cl, CO and an adatom, a finer k-mesh than the energies' moved an energy of adsorption by up to 0.007 eV (0.4%), a wider cell (where the site was the same) by 0.01 eV (0.6%), and more held layers by 0.05 eV (2.7%), where the percentages are of those energies' mean size. The clean slab has no moment in rev-vdW-DF2, but r²SCAN+rVV10 has a magnetic state that is 1 meV an atom lower, which isn't used.", "method": "Plane-wave PAW DFT in our DFT code. rev-vdW-DF2 made the structures and vibrations, from starts that learned potentials proposed, and r²SCAN+rVV10, optB88-vdW and RPBE are single points on those structures. optB88-vdW is close kin to rev-vdW-DF2, so their agreement shows little, and RPBE has no dispersion, so it binds large fragments too weakly. A star marks what is adsorbed. Each fragment is alone in its cell on a clean face, where a film that grows is crowded and rough. Energies are electronic, with no zero-point energy unless they say so. The slab is Al56Ru56, with its lowest 56 atoms held, in a cell of 1.77 nm² by 25 Å, with a dipole correction. Its k-mesh is 2×2 shifted for structures and 3×3 shifted for energies, which are extrapolated from a Gaussian smearing of 0.2 eV. Each energy had a search for lower electronic states. rev-vdW-DF2's also tested for a magnet, and the other methods have spin only where it found one. Wavenumbers are with the slab held still, so by the reduced mass the stretch of a bond to one of its atoms is too low, by up to about half where that atom is much the lighter. Reactants and products are each at their lowest found, and apart, from runs that aren't among those timed here. Free molecules and solids were relaxed in rev-vdW-DF2 too, in cells and meshes of their own, and each method has one cutoff for them and the slab. Atoms count as bonded within 1.22 times the sum of their covalent radii plus 0.1 Å, and hollows of different stacking aren't told apart.", "search": "The learned potential PET-MAD began 18 scans and 40 guesses with the bonds half made, and refined the lowest, which it also tried at 24 other places. Another learned potential climbed from 32 copies of the lowest tops. DFT tried 4 of the lowest paths, and a lower one may exist. Moves between sites and conformers are taken to be faster than the step. One calculator jumped between all these structures, which is the likely cause of any warning on its trajectory's energy.", "known_errors": ["Against 15 barriers of small molecules on Ru, Rh, Ir and NiAl, derived from measurements (three are those of functionals that match molecular beams, one of them RPBE), the mean absolute error was 0.41 eV (46% of the mean size) in rev-vdW-DF2, 0.50 (55%) in r²SCAN+rVV10, 0.35 (39%) in optB88-vdW and 0.16 (18%) in RPBE. On average rev-vdW-DF2 put the 7 from the gas 0.56 eV (77%) too low, the 5 splittings on the surface 0.29 eV (31%) too low and the 3 recombinations 0.28 eV (22%) too high. In rev-vdW-DF2, 29 differences between them of over 0.2 eV (0.87 on average) were 58% off, and 86% had the right sign. So rev-vdW-DF2 missed our pass mark (0.2 eV and 25%, with differences under 50% off and 85% right in sign). RPBE met it. Trends between faces are barely tested. No measured case had a halogen, a precursor or a large ligand, or was on Mo or a silicide.", "In all 26 whole reactions that were checked against tabulated enthalpies (of metal halides, carbonyls and RuO₄), all four methods put the way from the gaseous precursor to the film too far uphill, by a mean 1.6 to 1.9 eV a molecule (47% to 57% of the mean size). Their spread doesn't show this error, and how it's shared among the steps is unknown.", "A random 162 steps were searched again on PET-MAD alone, about three times as hard and from another seed. In rev-vdW-DF2 its top was over 0.1 eV lower (about 14% of a typical barrier) in 24, and that much higher in 11. Only 10 of the lower ones were converged saddles that lead to the products, and those were at most 0.5 eV lower.", "As a test of the program alone, VASP made r²SCAN+rVV10 single points on the same structures for 1099 steps of smaller fragments without spin. Its barriers differed from our DFT code's by a mean 0.004 eV (0.6% of their mean size), and by at most 0.03."], "outcome": "The top is a saddle that was converged on DFT's forces, with a negative curvature along its mode. DFT relaxations from its two sides gave the structures before and after it. Those could stop at 0.05 eV/Å, so either may be a shelf and no true minimum.", "top_above_the_reactants_eV": {"rev-vdW-DF2": 0.37, "r²SCAN+rVV10": 0.46, "optB88-vdW": 0.42, "RPBE": 0.41, "range": "0.09 eV, 22% of their mean size (0.09 eV without RPBE)"}, "top_above_the_free_molecule_eV": {"rev-vdW-DF2": -2.01, "r²SCAN+rVV10": -2.34, "optB88-vdW": -1.89, "RPBE": 0.54, "range": "2.88 eV, 170% of their mean size (0.45 eV without RPBE)", "signs": "differ, but only by RPBE's"}, "reaction_energy_eV": {"rev-vdW-DF2": -0.37, "r²SCAN+rVV10": -0.38, "optB88-vdW": -0.27, "RPBE": -0.6, "range": "0.33 eV, 81% of their mean size (0.11 eV without RPBE)", "signs": "agree"}, "rates": {"about": "By transition-state theory, at kT/h over the highest in free energy of the top and the two sides, with no tunnelling, diffusion or count of equivalent paths. Where two fragments meet, a constant is per site, and is to be multiplied by both coverages. The adsorbate's atoms vibrate harmonically on a rigid slab, with imaginary modes and those under 50 cm⁻¹ raised to that, which understates the entropy of what is loosely bound.", "°C": [200, 300, 400], "forward": {"rev-vdW-DF2_zero_point_change_to_the_top_eV": -0.02, "rev-vdW-DF2_prefactor_over_the_top_at_300_°C_per_s": "3.6e+12", "log10_rate_constant_per_s": {"rev-vdW-DF2": [8.9, 9.5, 10.0], "r²SCAN+rVV10": [7.9, 8.7, 9.3], "optB88-vdW": [8.2, 9.0, 9.6], "RPBE": [8.4, 9.2, 9.7], "range": [1.0, 0.8, 0.7], "range_without_RPBE": [1.0, 0.8, 0.7]}}, "backward": {"rev-vdW-DF2_zero_point_change_to_the_top_eV": 0.06, "rev-vdW-DF2_prefactor_over_the_top_at_300_°C_per_s": "1.4e+11", "log10_rate_constant_per_s": {"rev-vdW-DF2": [2.7, 4.1, 5.2], "r²SCAN+rVV10": [1.6, 3.2, 4.4], "optB88-vdW": [3.0, 4.4, 5.4], "RPBE": [-0.3, 1.7, 3.1], "range": [3.3, 2.7, 2.3], "range_without_RPBE": [1.4, 1.2, 1.0]}}, "from_the_gas": {"about": "Of an ideal gas that is trapped at every collision, and then either leaves or takes this step, on 15 sites a nm².", "collisions_per_site_and_s_at_10_Pa": [6200.0, 5600.0, 5200.0], "log10_chance_per_collision": {"rev-vdW-DF2": [0.0, 0.0, 0.0], "r²SCAN+rVV10": [0.0, 0.0, 0.0], "optB88-vdW": [0.0, 0.0, 0.0], "RPBE": [-15.2, -14.2, -13.4], "range": [15.2, 14.2, 13.4], "range_without_RPBE": [0.0, 0.0, 0.0]}}}, "in_rev-vdW-DF2": {"apart": {"Al(Me-amd)(C2H5)2*": "Al to 1 Al and 2 Ru; C to 1 Ru; N to 1 Al; N to 1 Ru", "Al(Me-amd)(C2H5)*": "Al to 2 Al and 2 Ru; N to 1 Ru", "C2H5*": "C to 1 Al and 2 Ru; H to 1 Ru (×2); C to 1 Ru"}, "along_the_path": {"before": {"eV_against_the_top_on_the_structures_mesh": -0.25, "parting_Al1–C9_Å": 2.02, "bonded": "Al to 1 Al and 2 Ru; H to 1 Ru; N to 1 Al and 1 Ru; C to 1 Ru; N to 1 Ru"}, "top": {"eV_against_the_top_on_the_structures_mesh": 0.0, "parting_Al1–C9_Å": 2.37, "bonded": "Al to 1 Al and 2 Ru; C to 1 Ru (×2); N to 1 Al and 1 Ru; N to 1 Ru"}, "after": {"eV_against_the_top_on_the_structures_mesh": -0.33, "parting_Al1–C9_Å": 3.19, "bonded": "Al to 1 Al and 2 Ru; C to 2 Ru; H to 1 Ru; N to 1 Al and 1 Ru; C to 1 Ru; N to 1 Ru"}}, "at_the_top": {"bonds_to_the_slab_Å": {"Al1–Ru(s)": [2.54, 2.56], "Al1–Al(s)": [2.67], "C9–Ru(s)": [2.3], "N20–Al(s)": [1.98], "N20–Ru(s)": [2.22], "C21–Ru(s)": [2.25], "N26–Ru(s)": [2.19]}, "own_bonds_Å": {"Al1–C2": 1.99, "C2–C5": 1.53, "Al1–C9": 2.37, "C9–C12": 1.54, "C16–N20": 1.47, "N20–C21": 1.4, "C21–C22": 1.52, "Al1–N26": 2.04, "C21–N26": 1.44, "N26–C27": 1.47}, "bader_charge_e": -0.34, "bader_charges_e": {"Al1": 1.96, "C2": -0.64, "C5": 0.02, "C9": -0.41, "C12": 0.01, "C16": 0.3, "N20": -1.28, "C21": 0.63, "C22": 0.02, "N26": -1.21, "C27": 0.29}, "work_function_eV": {"clean": 4.91, "with_it": 4.14}, "d_band_centre_of_the_bonded_atoms_when_clean_eV": -0.83, "largest_move_of_a_slab_atom_Å": 0.28, "wavenumbers_cm-1": "105i 54 64 79 88 103 108 131 151 157 174 208 212 215 229 232 249 259 263 286 300 326 340 356 379 406 433 470 514 527 568 586 598 734 859 894 904 929 938 962 986 990 1000 1052 1066 1074 1077 1120 1130 1154 1189 1200 1207 1280 1348 1349 1355 1378 1380 1385 1385 1397 1406 1414 1416 1424 1429 1440 1440 1447 1459 2790 2795 2807 2838 2893 2894 2896 2930 2931 2932 2942 2944 2948 2975 2977 2985 3008 3027 3060", "structure_Å": "Al1 0.00 0.00 2.06; C2 -0.67 1.21 3.49; H3 -0.39 0.79 4.47; H4 -0.06 2.13 3.37; C5 -2.16 1.57 3.48; H6 -2.80 0.70 3.71; H7 -2.48 1.95 2.49; H8 -2.40 2.36 4.21; C9 -1.42 -1.85 2.48; H10 -2.23 -2.56 2.23; H11 -1.95 -1.05 3.02; C12 -0.46 -2.57 3.44; H13 0.28 -1.90 3.92; H14 0.10 -3.37 2.94; H15 -1.03 -3.03 4.27; C16 2.46 3.76 2.64; H17 3.49 4.05 2.91; H18 1.88 3.57 3.56; H19 1.99 4.63 2.13; N20 2.37 2.60 1.75; C21 2.88 1.38 2.18; C22 3.90 1.43 3.31; H23 4.57 2.29 3.19; H24 3.39 1.52 4.29; H25 4.52 0.53 3.34; N26 2.03 0.23 2.12; C27 2.62 -0.95 2.76; H28 3.63 -1.20 2.36; H29 2.00 -1.84 2.57; H30 2.71 -0.82 3.86; Al(s) -1.01 1.13 -0.14; Ru(s) 1.51 0.19 -0.01; Ru(s) -1.03 -1.46 0.25; Al(s) 1.35 2.83 0.07; Ru(s) 3.82 1.92 0.21"}}, "notes": ["Whatever has over nine atoms other than H is in a wider cell than the rest. Each energy is taken against its own cell's clean slab.", "In RPBE the reactant lies above the free molecule at this structure, so that method's rates here mean little.", "No barrier was sought between the gas and its adsorbed state."], "run_times": ["a search for a fragment's poses with the learned potential PET-MAD (142 atoms): 2,053 s on 16 vCPUs (Intel Xeon).", "a search for a step's saddles with the learned potential PET-MAD (142 atoms): 1,986 s on 16 vCPUs (AMD EPYC).", "rev-vdW-DF2 search for a saddle and its ends in our DFT code, with the learned potential PET-MAD choosing the steps, 2 runs (142 atoms): 676 to 4,354 s each on 16 vCPUs (AMD EPYC, Intel Xeon).", "rev-vdW-DF2 relaxation of a slab in our DFT code (112 atoms): 59 s on 16 vCPUs (Intel Xeon).", "rev-vdW-DF2 single point on a slab in our DFT code, with a search for lower electronic states, 3 runs (112 to 142 atoms): 43 to 1,091 s each on 16 vCPUs (AMD EPYC, Intel Xeon).", "r²SCAN+rVV10 single point on a slab in our DFT code, with a search for lower electronic states, 2 runs (112 to 142 atoms): 177 to 262 s each on 16 vCPUs (AMD EPYC).", "optB88-vdW single point on a slab in our DFT code, with a search for lower electronic states, 2 runs (112 to 142 atoms): 181 to 302 s each on 16 vCPUs (Intel Xeon).", "RPBE single point on a slab in our DFT code, with a search for lower electronic states, 2 runs (112 to 142 atoms): 69 to 76 s each on 16 vCPUs (AMD EPYC, Intel Xeon).", "searches for saddles and their ends with a learned potential, and not DFT (142 atoms): 12 s on one shared H100.", "rev-vdW-DF2 force constants of an adsorbate by finite differences in our DFT code, 5 runs (142 atoms): 1,043 to 3,079 s each on 16 vCPUs (Intel Xeon)."]}